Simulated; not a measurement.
{"material": "amorphous SiO₂/largely crystalline HfO₂ with an oxide layer of 75% Ag and 25% Be", "family": "dipole layers between amorphous silica and largely crystalline hafnia", "design": {"dopant": "Be", "codopant": "Ag", "share": 75}, "added_cations_1e14_per_cm2": {"Ag": 5.44, "Be": 1.81}, "method": "Learned potentials made this structure. NEP89 quenched the two films, and PET-MAD relaxed them, and then, with every mass set to 25 u, melted the middle of the stack at 5000 K, held it at 3200 K for 4.5 ps, cooled it to 1400 K in 9 ps and then to 100 K, and relaxed it. r²SCAN at 500 eV (PAW, Γ point, dipole correction) then relaxed it for up to 12 steps, towards 0.12 eV/Å. Atoms tagged 0 stayed where the potentials put them, and those tagged 2 moved as one body. The undoped stacks' and crystalline oxides' values were calculated beforehand in the DFT code, with the same PAW files. A threshold shift is the vacuum step of a blank, which is the same stack with a layer of HfO₂, less this stack's.", "check_against_measurements": "This method missed its check: for six elements, differences between mean shifts were 0.32 V off, where 0.25 was allowed and predicting no change gives 0.44. That supports a large change's direction, and not its size. The other quantities are unchecked. No measured shift was compared for Ag. No measured shift was compared for Be.", "limits": "There is no silicon channel, gate metal or fixed charge, and the layer was put at the interface by hand. The potentials have no explicit long-range electrostatics. PET-MAD's energies favour large dipoles more than r²SCAN's do, so it probably exaggerates differences between layers. The slab's free faces can set its gap. The melt's height is fixed by an assumed volume for each oxide, which the added thickness mostly repeats.", "note": "This is one small glass. Its step scatters from glass to glass by 0.6 to 1.2 V, depending on the layer, so only the mean of many is a prediction. A state's shares are as the DFT code divides it among the atoms, and another division would give other shares.", "zero_of_the_shifts": "The blank only adds HfO₂ to HfO₂, which should shift nothing, yet its vacuum step lies 0.26 ± 0.05 V from that of the stack with no layer, for an unknown cause. So the zero of these shifts is unsure by about that much, and those from the blank were mostly more negative than the measured ones.", "threshold_shift_of_all_cells_V": {"mean": -0.872, "standard_error": 0.078, "cells": 122, "mean_from_the_stack_with_no_layer": -0.612}, "r2SCAN": {"vacuum_step_hafnia_less_silica_eV": -0.071, "slab_gap_eV": 2.317, "highest_filled_state_shares": {"Si": 0.0, "O": 0.5, "Hf": 0.03, "Ag": 0.47, "Be": 0.0}, "lowest_empty_state_shares": {"Si": 0.04, "O": 0.45, "Hf": 0.06, "Ag": 0.45, "Be": 0.01}, "threshold_shift_V": -1.782, "largest_force_left_eV_per_angstrom": 0.084, "dopants": {"Ag": {"effective_coordination_number": 2.72, "oxygen_bond_angstrom": 2.245, "share_of_its_oxygens_on_Si": 0.38, "share_of_its_oxygens_on_Hf": 0.69}, "Be": {"effective_coordination_number": 3.37, "oxygen_bond_angstrom": 1.582, "share_of_its_oxygens_on_Si": 0.0, "share_of_its_oxygens_on_Hf": 1.0}}, "Si_O_Si_bridges": 43, "oxygens_on_one_Si": 10, "O_O_bonds": 0}, "structure_from_the_learned_potentials": {"cell_angstrom": [10.5, 10.5, 28.0], "elements": "Si Si Si O O O O O Si O O O O O O O O O Si O Si O O O Si O O O O O Si O Si O O Si Si O Si Si Si O O O Si O O O Si O O Si O Si Si O O O O O O O O Si O O O Si Si O Si Si Hf O O Hf Hf O Hf O O O O O O Hf O Hf O Hf Hf O O Hf Hf O O O O Hf O O Hf O O O O Hf Hf Hf O Hf O O O O O Hf O O O O O Hf O Hf Hf O Hf O O O Hf O Hf O O O O O Hf O O O O Ag O Be Ag O O Ag Be Ag Ag O Ag", "tags": "1010001100100101101101001010101101011000111101100110110100011001010110001221222122211212222212121222111211211122111121211121212211112222212111211111111111111", "positions_angstrom": [[2.956, 6.994, 13.672], [5.356, 6.507, 5.887], [5.685, 1.344, 9.084], [4.18, 5.397, 5.726], [1.628, 4.806, 5.654], [1.114, 8.47, 7.821], [5.154, 1.783, 10.55], [5.737, 4.266, 12.198], [8.049, 5.33, 6.099], [6.78, 2.412, 8.552], [3.131, 0.391, 11.456], [6.089, 2.103, 6.035], [2.906, 4.525, 7.95], [4.806, 1.45, 13.17], [0.042, 10.028, 6.022], [6.289, 1.814, 15.263], [3.898, 5.938, 12.89], [6.75, 5.894, 5.294], [2.948, 5.579, 9.191], [3.918, 7.774, 14.735], [1.043, 8.726, 6.229], [5.51, 8.016, 9.792], [2.514, 9.02, 5.67], [9.442, 9.755, 8.355], [0.071, 1.961, 9.45], [4.476, 9.098, 7.573], [2.288, 7.816, 12.411], [7.927, 3.803, 6.607], [1.016, 10.014, 12.752], [8.487, 1.21, 6.804], [0.427, 4.602, 10.361], [0.82, 0.95, 10.475], [0.017, 8.71, 8.979], [0.443, 4.212, 11.947], [3.513, 2.834, 6.013], [1.619, 0.72, 11.814], [5.015, 0.967, 14.717], [0.571, 7.324, 5.568], [4.574, 1.642, 6.386], [4.758, 7.742, 8.407], [4.665, 0.783, 11.741], [9.083, 2.134, 10.014], [6.424, 10.411, 9.244], [5.522, 9.913, 11.652], [0.358, 5.767, 6.007], [0.916, 3.33, 9.514], [0.763, 8.852, 10.435], [5.62, 6.753, 7.47], [9.351, 6.058, 8.533], [1.542, 5.733, 10.026], [9.413, 5.026, 9.824], [4.083, 9.208, 5.992], [4.077, 5.136, 10.275], [1.592, 3.516, 12.9], [9.804, 0.37, 7.226], [9.563, 7.452, 9.258], [4.896, 7.964, 5.268], [0.142, 5.61, 7.628], [4.504, 1.344, 7.991], [7.729, 8.8, 10.992], [3.029, 3.658, 12.165], [0.369, 1.413, 7.931], [4.37, 0.25, 5.568], [4.247, 4.729, 11.852], [9.456, 5.36, 5.272], [10.071, 7.867, 12.663], [3.315, 7.041, 8.573], [0.905, 8.51, 12.019], [6.328, 9.268, 10.391], [8.207, 6.273, 7.419], [3.06, 4.377, 6.327], [7.349, 2.369, 7.016], [5.849, 8.035, 15.457], [9.951, 5.293, 22.676], [6.455, 8.1, 22.731], [8.308, 8.313, 18.147], [1.205, 9.251, 22.3], [9.953, 0.043, 22.677], [8.202, 4.0, 22.305], [5.002, 0.672, 17.716], [1.203, 7.781, 20.91], [1.202, 5.257, 20.718], [2.952, 5.293, 22.672], [10.077, 1.119, 15.416], [5.521, 9.95, 14.804], [2.953, 1.418, 21.202], [1.863, 3.319, 17.153], [8.205, 9.25, 22.305], [6.45, 2.85, 22.732], [6.452, 1.414, 21.207], [1.203, 4.001, 22.3], [8.201, 2.53, 20.918], [0.968, 6.671, 17.166], [2.954, 6.667, 21.202], [4.796, 5.682, 18.091], [4.712, 0.006, 20.719], [3.512, 1.251, 15.4], [2.954, 8.103, 22.727], [4.708, 5.258, 20.72], [4.704, 4.001, 22.302], [2.669, 9.15, 18.306], [2.802, 1.24, 19.153], [1.085, 10.338, 18.703], [8.204, 7.78, 20.916], [7.051, 7.577, 13.892], [1.408, 3.835, 14.43], [8.202, 5.254, 20.722], [2.692, 7.707, 16.835], [8.237, 8.668, 12.878], [10.338, 2.401, 17.203], [4.706, 7.782, 20.914], [9.951, 1.415, 21.204], [10.059, 4.474, 16.932], [4.609, 3.65, 18.011], [4.755, 8.117, 17.222], [6.668, 6.252, 18.976], [8.202, 0.005, 20.722], [1.469, 0.45, 15.054], [6.452, 5.291, 22.679], [7.571, 9.329, 16.392], [1.488, 0.923, 16.99], [9.964, 9.305, 18.334], [1.202, 0.006, 20.718], [7.924, 0.617, 15.577], [9.956, 8.103, 22.728], [4.784, 9.554, 18.745], [4.707, 9.251, 22.302], [1.201, 2.53, 20.911], [1.529, 4.986, 16.094], [5.981, 6.046, 16.206], [8.348, 1.985, 17.022], [3.352, 5.715, 16.55], [6.454, 6.665, 21.206], [4.704, 2.532, 20.912], [9.952, 6.666, 21.204], [6.454, 0.041, 22.681], [2.954, 0.044, 22.67], [10.314, 1.539, 18.962], [2.951, 2.853, 22.726], [6.63, 9.035, 18.975], [3.458, 2.047, 17.511], [8.876, 7.023, 16.668], [9.954, 2.853, 22.729], [9.384, 6.505, 18.984], [1.743, 6.455, 14.573], [7.86, 4.926, 16.42], [8.278, 10.499, 13.618], [9.994, 6.206, 17.529], [5.959, 4.922, 14.318], [1.654, 9.129, 15.582], [3.326, 6.646, 18.947], [10.18, 7.764, 15.1], [8.077, 5.734, 19.282], [8.648, 1.194, 11.87], [6.564, 2.845, 17.736], [1.421, 1.853, 12.964], [7.404, 3.58, 10.908]]}, "structure_after_r2SCAN": {"cell_angstrom": [10.5, 10.5, 28.0], "elements": "Si Si Si O O O O O Si O O O O O O O O O Si O Si O O O Si O O O O O Si O Si O O Si Si O Si Si Si O O O Si O O O Si O O Si O Si Si O O O O O O O O Si O O O Si Si O Si Si Hf O O Hf Hf O Hf O O O O O O Hf O Hf O Hf Hf O O Hf Hf O O O O Hf O O Hf O O O O Hf Hf Hf O Hf O O O O O Hf O O O O O Hf O Hf Hf O Hf O O O Hf O Hf O O O O O Hf O O O O Ag O Be Ag O O Ag Be Ag Ag O Ag", "tags": "1010001100100101101101001010101101011000111101100110110100011001010110001221222122211212222212121222111211211122111121211121212211112222212111211111111111111", "positions_angstrom": [[3.114, 7.128, 13.501], [5.356, 6.507, 5.887], [5.696, 1.336, 9.067], [4.18, 5.397, 5.726], [1.628, 4.806, 5.654], [1.114, 8.47, 7.821], [5.17, 1.803, 10.509], [5.786, 4.324, 12.185], [8.049, 5.33, 6.099], [6.78, 2.412, 8.552], [3.148, 0.399, 11.337], [6.089, 2.103, 6.035], [2.906, 4.525, 7.95], [4.768, 1.564, 13.052], [0.042, 10.028, 6.022], [6.394, 1.989, 15.029], [4.22, 6.331, 12.616], [6.75, 5.894, 5.294], [2.957, 5.576, 9.192], [3.922, 7.912, 14.669], [1.043, 8.726, 6.229], [5.52, 8.017, 9.785], [2.514, 9.02, 5.67], [9.442, 9.755, 8.355], [0.072, 2.019, 9.417], [4.476, 9.098, 7.573], [2.376, 8.038, 12.346], [7.927, 3.803, 6.607], [1.006, 10.166, 12.687], [8.487, 1.21, 6.804], [0.441, 4.641, 10.385], [0.81, 1.022, 10.45], [0.017, 8.71, 8.979], [0.459, 4.267, 11.971], [3.513, 2.834, 6.013], [1.671, 0.825, 11.743], [5.038, 1.198, 14.62], [0.571, 7.324, 5.568], [4.574, 1.642, 6.386], [4.758, 7.742, 8.407], [4.671, 0.798, 11.683], [9.065, 2.196, 9.911], [6.434, 10.404, 9.211], [5.54, 9.937, 11.622], [0.358, 5.767, 6.007], [0.923, 3.38, 9.516], [0.769, 8.916, 10.404], [5.62, 6.753, 7.47], [9.351, 6.058, 8.533], [1.561, 5.762, 10.033], [9.424, 5.048, 9.838], [4.083, 9.208, 5.992], [4.096, 5.083, 10.234], [1.61, 3.681, 12.998], [9.804, 0.37, 7.226], [9.57, 7.451, 9.253], [4.896, 7.964, 5.268], [0.142, 5.61, 7.628], [4.504, 1.344, 7.991], [7.764, 8.82, 10.945], [3.068, 4.036, 12.42], [0.369, 1.413, 7.931], [4.37, 0.25, 5.568], [4.338, 4.905, 11.844], [9.456, 5.36, 5.272], [10.144, 7.964, 12.654], [3.315, 7.041, 8.573], [0.948, 8.64, 11.994], [6.346, 9.272, 10.372], [8.207, 6.273, 7.419], [3.06, 4.377, 6.327], [7.349, 2.369, 7.016], [5.873, 8.292, 15.347], [10.088, 5.738, 22.47], [6.592, 8.544, 22.525], [8.406, 8.697, 17.997], [1.342, 9.696, 22.094], [10.09, 0.488, 22.471], [8.339, 4.445, 22.099], [5.116, 1.073, 17.512], [1.34, 8.226, 20.704], [1.339, 5.701, 20.512], [3.089, 5.738, 22.465], [10.137, 1.326, 15.226], [5.321, 10.139, 14.748], [3.09, 1.862, 20.995], [1.958, 3.728, 17.132], [8.342, 9.695, 22.098], [6.587, 3.295, 22.526], [6.589, 1.859, 21.001], [1.34, 4.446, 22.094], [8.338, 2.974, 20.712], [1.03, 7.044, 16.864], [3.091, 7.112, 20.996], [4.907, 6.06, 17.993], [4.849, 0.451, 20.513], [3.594, 1.671, 15.29], [3.091, 8.548, 22.521], [4.846, 5.702, 20.514], [4.841, 4.445, 22.096], [2.787, 9.578, 18.163], [2.93, 1.64, 18.957], [1.188, 10.76, 18.518], [8.341, 8.225, 20.71], [7.058, 7.749, 13.796], [1.252, 3.741, 14.549], [8.339, 5.698, 20.515], [2.805, 8.045, 16.825], [8.305, 8.78, 12.829], [10.446, 2.788, 16.99], [4.843, 8.226, 20.707], [10.088, 1.859, 20.998], [10.135, 4.865, 16.773], [4.764, 4.034, 17.84], [4.883, 8.414, 17.148], [6.82, 6.705, 18.782], [8.34, 0.449, 20.516], [1.553, 0.784, 14.912], [6.59, 5.736, 22.473], [7.605, 9.648, 16.222], [1.566, 1.343, 16.805], [10.071, 9.709, 18.116], [1.339, 0.451, 20.512], [8.063, 0.901, 15.429], [10.093, 8.547, 22.522], [4.907, 9.987, 18.579], [4.844, 9.696, 22.096], [1.338, 2.974, 20.704], [1.632, 5.296, 15.959], [6.019, 6.318, 16.101], [8.457, 2.349, 16.803], [3.409, 6.043, 16.488], [6.592, 7.109, 20.999], [4.841, 2.976, 20.706], [10.09, 7.11, 20.997], [6.591, 0.486, 22.474], [3.092, 0.488, 22.464], [10.418, 1.96, 18.756], [3.088, 3.298, 22.52], [6.753, 9.498, 18.798], [3.568, 2.472, 17.338], [8.93, 7.395, 16.483], [10.091, 3.297, 22.523], [9.531, 6.921, 18.78], [1.947, 6.24, 14.144], [7.957, 5.25, 16.193], [8.275, 10.639, 13.485], [10.063, 6.572, 17.301], [5.984, 5.072, 14.282], [1.8, 9.469, 15.465], [3.373, 7.068, 18.78], [10.312, 8.294, 15.06], [8.222, 6.157, 19.081], [8.638, 1.264, 11.743], [6.677, 3.159, 17.537], [1.612, 1.995, 12.864], [7.393, 3.635, 10.886]]}, "run_times": ["melt and quench of 2 cells with the learned potential PET-MAD, 64 runs (157 atoms): 2,013 to 5,368 s each on 4 vCPUs (AMD EPYC, Intel Xeon).", "r²SCAN relaxation, 124 runs (157 atoms): 107 to 749 s each on 16 vCPUs (AMD EPYC, Intel Xeon).", "HSE06 single point, 4 runs (157 atoms): 592 to 692 s each on 16 vCPUs (AMD EPYC)."]}